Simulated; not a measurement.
{"formula": "Sn2P2Se6", "space_group": "Pc", "property": "electronic permittivity and Born charges", "method": {"name": "HSE06 perturbation theory, with the ions held, on the structure from r²SCAN+rVV10", "program": "dft", "known_error": "In our tests of HSE06 on 19 crystals without moments, the electronic permittivity was typically 2% from the measured one, and at worst 35% too low."}, "notes": ["The indices and the reflectance, at normal incidence, hold well below the gap and above the vibrations, and the polarisability is by Clausius and Mossotti's relation. A single permittivity is a mean over directions, and the single index and the reflectance follow from the mean electronic permittivity. The principal indices are listed lowest first, and the birefringence is their spread.", "Tensors have x along a and y in the plane of a and b, and a Born tensor is that of the atom at its site's listed position, with a row for each direction of the field. An element's sites are numbered in the structure's order.", "The structure's stability wasn't tested in HSE06.", "The values leave out spin–orbit coupling.", "The remaining notes are on the crystal's structure and ground state.", "The gap in r²SCAN+rVV10 is typically 20 to 30% too narrow, by our tests."], "caution": "Some of these results are doubtful; see the notes after them.", "structure": {"cell": {"a": 6.867, "b": 7.735, "c": 11.946, "beta": 124.34}, "sites": [["Sn", "2a", 0, 0.119, 0], ["Sn", "2a", 0.4584, 0.3644, 0.5079], ["P", "2a", 0.0752, 0.3597, 0.6459], ["P", "2a", 0.3231, 0.1463, 0.7748], ["Se", "2a", 0.094, 0.0602, 0.2617], ["Se", "2a", 0.3137, 0.4429, 0.1558], ["Se", "2a", 0.481, 0.0552, 0.6674], ["Se", "2a", 0.5696, 0.2519, 0.9772], ["Se", "2a", 0.8276, 0.2421, 0.4472], ["Se", "2a", 0.9042, 0.4529, 0.7437]], "relaxed_in": "r²SCAN+rVV10", "starting_structure": "a calculated one from the Materials Project"}, "values": {"electronic_permittivity": 8.85, "refractive_index": 2.97, "principal_refractive_indices": [2.912, 2.974, 3.036], "birefringence": 0.124, "reflectance_below_the_gap": 0.247, "electronic_polarisability_Å3_per_formula_unit": 45.2, "electronic_permittivity_tensor": [[9.02, 0, 0.33], [0, 8.85, 0], [0.33, 0, 8.68]], "born_charges_e": [{"site": "Sn1", "mean": 3.96, "tensor": [[3.73, -0.13, 0.57], [-0.28, 4.41, -0.33], [0.49, -0.75, 3.75]]}, {"site": "Sn2", "mean": 4.0, "tensor": [[4.62, 0.39, -0.65], [-0.15, 3.82, -0.07], [-0.19, -0.51, 3.55]]}, {"site": "P1", "mean": 1.68, "tensor": [[2.6, 0.77, -0.01], [0.96, 1.61, 1.03], [0.04, -0.02, 0.81]]}, {"site": "P2", "mean": 1.67, "tensor": [[1.19, 0.41, 0.26], [1.0, 1.19, 0.38], [-0.17, 0.84, 2.63]]}, {"site": "Se1", "mean": -1.79, "tensor": [[-1.22, 0.14, 0.46], [0.68, -1.79, 0.16], [0.66, 0.2, -2.37]]}, {"site": "Se2", "mean": -1.95, "tensor": [[-2.37, -0.27, 0.64], [0.05, -2.63, -0.04], [0.42, -0.13, -0.86]]}, {"site": "Se3", "mean": -1.98, "tensor": [[-2.0, -1.13, -0.25], [-0.86, -1.71, 0.45], [0.01, 0.17, -2.22]]}, {"site": "Se4", "mean": -1.95, "tensor": [[-2.09, 0.75, -0.29], [0.87, -1.67, -0.21], [-0.55, -0.51, -2.09]]}, {"site": "Se5", "mean": -1.84, "tensor": [[-2.1, 0.56, -0.06], [0.72, -2.24, -0.47], [0.02, -0.15, -1.18]]}, {"site": "Se6", "mean": -1.79, "tensor": [[-2.36, -0.17, -0.68], [-0.11, -1.0, -0.08], [-0.74, 0.07, -2.02]]}]}, "ground_state": {"method": "r²SCAN+rVV10", "program": "dft", "energy_above_hull_meV_per_atom": 10, "magnetic_order": "none"}, "notes_on_the_results": {"notes": ["Those differ slightly, which adds to the error of any difference between the runs, and can by itself fail a check.", "The field's first k-mesh was too coarse, so HSE06's response is from a finer one."]}, "run_times": {"this_property": ["HSE06 single point (20 atoms, 12 k-points): 54 s on 16 vCPUs (AMD EPYC).", "HSE06 DFPT permittivity and Born charges with their ground state (20 atoms, 12 k-points): 13 min on 32 vCPUs (AMD EPYC).", "r²SCAN DFPT permittivity and Born charges with their ground state (20 atoms, 12 k-points): 2.0 min on 16 vCPUs (AMD EPYC).", "r²SCAN DFPT permittivity and Born charges with their ground state (20 atoms, 36 k-points, further k-points of its own for the field's response): 2.3 min on 16 vCPUs (Intel Xeon).", "HSE06 DFPT permittivity and Born charges with their ground state (20 atoms, 36 k-points, further k-points of its own for the field's response): 4.3 min on 32 vCPUs (AMD EPYC).", "Together these used 11 vCPU-hours."]}}